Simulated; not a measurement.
{"formula": "Li4Ga3Si3O12Br", "space_group": "P-43n", "property": "shifts of the vibrations at Γ with pressure", "method": {"name": "harmonic modes at Γ, from force constants by perturbation theory in r²SCAN, in cells with 2% less and more volume, with the shape and atoms relaxed", "program": "The DFT code, with our own scripts for the modes and their slopes", "known_error": "In our tests on 14 insulators without moments, half of 62 measured slopes, all under 10 cm⁻¹ per GPa, were met within 0.4, and nine in ten within 1.1."}, "notes": ["A Grüneisen parameter is −d ln ν/d ln V, and a slope is that times the frequency over the bulk modulus, both at zero pressure and 0 K.", "In our tests, two codes' Grüneisen parameters differed by up to 0.15 for lines above 170 cm⁻¹, and mostly by up to 0.4 for those from 90 to 150, and none under 90 was compared. For a line near 90 cm⁻¹ that pressure softens fast, they were −5.9 and −4.4.", "Polar modes are taken at their transverse frequencies.", "The remaining notes are on the crystal's structure and ground state.", "The gap in r²SCAN is typically 20 to 30% too narrow, by our tests."], "values": {"highest_mode_slope_cm-1_per_GPa": 4.0, "highest_mode_gruneisen_parameter": 0.23, "least_gruneisen_parameter_of_modes_from_50_cm-1": -0.8, "modes": [{"frequency_cm-1": 70, "symmetry": "T1", "allowed_in": "neither Raman nor infrared", "gruneisen_parameter": 1.8, "slope_cm-1_per_GPa": 2.1, "kinetic_energy_and_motion": "Br 95%"}, {"frequency_cm-1": 79, "symmetry": "T2", "allowed_in": "Raman and infrared", "gruneisen_parameter": 2.0, "slope_cm-1_per_GPa": 2.7, "kinetic_energy_and_motion": "Br 80%"}, {"frequency_cm-1": 103, "symmetry": "T2", "allowed_in": "Raman and infrared", "gruneisen_parameter": -0.4, "slope_cm-1_per_GPa": -0.7, "kinetic_energy_and_motion": "Ga 46%, O 37%"}, {"frequency_cm-1": 118, "symmetry": "T1", "allowed_in": "neither Raman nor infrared", "gruneisen_parameter": -0.5, "slope_cm-1_per_GPa": -1.0, "kinetic_energy_and_motion": "Ga 57%, O 36%"}, {"frequency_cm-1": 133, "symmetry": "A2", "allowed_in": "neither Raman nor infrared", "gruneisen_parameter": -0.8, "slope_cm-1_per_GPa": -1.9, "kinetic_energy_and_motion": "Ga 64%, Si 18%, O 18%"}, {"frequency_cm-1": 147, "symmetry": "E", "allowed_in": "Raman", "gruneisen_parameter": -0.5, "slope_cm-1_per_GPa": -1.1, "kinetic_energy_and_motion": "Ga 53%, O 38%"}, {"frequency_cm-1": 148, "symmetry": "T2", "allowed_in": "Raman and infrared", "gruneisen_parameter": -0.3, "slope_cm-1_per_GPa": -0.7, "kinetic_energy_and_motion": "Ga 62%, O 26%"}, {"frequency_cm-1": 150, "symmetry": "T1", "allowed_in": "neither Raman nor infrared", "gruneisen_parameter": 0.2, "slope_cm-1_per_GPa": 0.6, "kinetic_energy_and_motion": "O 48%, Ga 38%"}, {"frequency_cm-1": 168, "symmetry": "T1", "allowed_in": "neither Raman nor infrared", "gruneisen_parameter": 0.7, "slope_cm-1_per_GPa": 1.9, "kinetic_energy_and_motion": "O 53%, Ga 25%"}, {"frequency_cm-1": 173, "symmetry": "T2", "allowed_in": "Raman and infrared", "gruneisen_parameter": 0.61, "slope_cm-1_per_GPa": 1.8, "kinetic_energy_and_motion": "O 81%"}, {"frequency_cm-1": 203, "symmetry": "T1", "allowed_in": "neither Raman nor infrared", "gruneisen_parameter": -0.09, "slope_cm-1_per_GPa": -0.3, "kinetic_energy_and_motion": "O 74%, Si 20%; shifts SiO₄ groups"}, {"frequency_cm-1": 234, "symmetry": "T2", "allowed_in": "Raman and infrared", "gruneisen_parameter": -0.12, "slope_cm-1_per_GPa": -0.5, "kinetic_energy_and_motion": "O 64%, Ga 28%"}, {"frequency_cm-1": 252, "symmetry": "T1", "allowed_in": "neither Raman nor infrared", "gruneisen_parameter": 1.19, "slope_cm-1_per_GPa": 5.0, "kinetic_energy_and_motion": "O 65%, Li 23%"}, {"frequency_cm-1": 258, "symmetry": "T2", "allowed_in": "Raman and infrared", "gruneisen_parameter": 2.05, "slope_cm-1_per_GPa": 8.9, "kinetic_energy_and_motion": "Li 52%, O 30%"}, {"frequency_cm-1": 268, "symmetry": "E", "allowed_in": "Raman", "gruneisen_parameter": 0.03, "slope_cm-1_per_GPa": 0.1, "kinetic_energy_and_motion": "O 74%, Si 18%; shifts SiO₄ groups"}, {"frequency_cm-1": 270, "symmetry": "A1", "allowed_in": "Raman", "gruneisen_parameter": 1.44, "slope_cm-1_per_GPa": 6.6, "kinetic_energy_and_motion": "O 74%, Li 26%"}, {"frequency_cm-1": 279, "symmetry": "A2", "allowed_in": "neither Raman nor infrared", "gruneisen_parameter": 1.03, "slope_cm-1_per_GPa": 4.9, "kinetic_energy_and_motion": "O 57%, Li 26%"}, {"frequency_cm-1": 289, "symmetry": "T1", "allowed_in": "neither Raman nor infrared", "gruneisen_parameter": 1.04, "slope_cm-1_per_GPa": 5.1, "kinetic_energy_and_motion": "O 42%, Li 40%"}, {"frequency_cm-1": 292, "symmetry": "T2", "allowed_in": "Raman and infrared", "gruneisen_parameter": 0.8, "slope_cm-1_per_GPa": 3.9, "kinetic_energy_and_motion": "O 51%, Li 31%"}, {"frequency_cm-1": 304, "symmetry": "T1", "allowed_in": "neither Raman nor infrared", "gruneisen_parameter": 0.56, "slope_cm-1_per_GPa": 2.9, "kinetic_energy_and_motion": "O 58%, Li 25%, Si 16%"}, {"frequency_cm-1": 321, "symmetry": "E", "allowed_in": "Raman", "gruneisen_parameter": 0.72, "slope_cm-1_per_GPa": 3.9, "kinetic_energy_and_motion": "O 63%, Li 24%"}, {"frequency_cm-1": 328, "symmetry": "T2", "allowed_in": "Raman and infrared", "gruneisen_parameter": 0.55, "slope_cm-1_per_GPa": 3.1, "kinetic_energy_and_motion": "O 37%, Li 26%, Ga 23%"}, {"frequency_cm-1": 328, "symmetry": "T1", "allowed_in": "neither Raman nor infrared", "gruneisen_parameter": 1.84, "slope_cm-1_per_GPa": 10.2, "kinetic_energy_and_motion": "Li 49%, O 34%"}, {"frequency_cm-1": 353, "symmetry": "A1", "allowed_in": "Raman", "gruneisen_parameter": 1.71, "slope_cm-1_per_GPa": 10.2, "kinetic_energy_and_motion": "Li 71%, O 29%"}, {"frequency_cm-1": 356, "symmetry": "E", "allowed_in": "Raman", "gruneisen_parameter": 1.44, "slope_cm-1_per_GPa": 8.7, "kinetic_energy_and_motion": "Li 73%, O 20%"}, {"frequency_cm-1": 357, "symmetry": "T2", "allowed_in": "Raman and infrared", "gruneisen_parameter": 1.39, "slope_cm-1_per_GPa": 8.4, "kinetic_energy_and_motion": "Li 63%, O 19%"}, {"frequency_cm-1": 377, "symmetry": "T2", "allowed_in": "Raman and infrared", "gruneisen_parameter": 1.46, "slope_cm-1_per_GPa": 9.3, "kinetic_energy_and_motion": "O 39%, Li 33%, Si 20%"}, {"frequency_cm-1": 395, "symmetry": "A2", "allowed_in": "neither Raman nor infrared", "gruneisen_parameter": 1.49, "slope_cm-1_per_GPa": 9.9, "kinetic_energy_and_motion": "Li 73%, O 19%"}, {"frequency_cm-1": 402, "symmetry": "E", "allowed_in": "Raman", "gruneisen_parameter": 1.33, "slope_cm-1_per_GPa": 9.1, "kinetic_energy_and_motion": "Li 76%, O 16%"}, {"frequency_cm-1": 409, "symmetry": "T1", "allowed_in": "neither Raman nor infrared", "gruneisen_parameter": 1.74, "slope_cm-1_per_GPa": 12.0, "kinetic_energy_and_motion": "Li 74%"}, {"frequency_cm-1": 419, "symmetry": "T2", "allowed_in": "Raman and infrared", "gruneisen_parameter": 2.11, "slope_cm-1_per_GPa": 14.9, "kinetic_energy_and_motion": "Li 62%, O 25%"}, {"frequency_cm-1": 432, "symmetry": "T1", "allowed_in": "neither Raman nor infrared", "gruneisen_parameter": 2.11, "slope_cm-1_per_GPa": 15.4, "kinetic_energy_and_motion": "Li 63%, O 26%"}, {"frequency_cm-1": 470, "symmetry": "T2", "allowed_in": "Raman and infrared", "gruneisen_parameter": 0.67, "slope_cm-1_per_GPa": 5.3, "kinetic_energy_and_motion": "O 47%, Si 35%; bends SiO₄ groups"}, {"frequency_cm-1": 511, "symmetry": "E", "allowed_in": "Raman", "gruneisen_parameter": 0.57, "slope_cm-1_per_GPa": 4.9, "kinetic_energy_and_motion": "O 58%, Si 26%; bends SiO₄ groups"}, {"frequency_cm-1": 512, "symmetry": "A2", "allowed_in": "neither Raman nor infrared", "gruneisen_parameter": 0.26, "slope_cm-1_per_GPa": 2.3, "kinetic_energy_and_motion": "O 68%, Si 24%; bends SiO₄ groups"}, {"frequency_cm-1": 529, "symmetry": "T1", "allowed_in": "neither Raman nor infrared", "gruneisen_parameter": 1.14, "slope_cm-1_per_GPa": 10.2, "kinetic_energy_and_motion": "O 81%, Ga 18%; stretches Ga–O"}, {"frequency_cm-1": 541, "symmetry": "E", "allowed_in": "Raman", "gruneisen_parameter": 1.36, "slope_cm-1_per_GPa": 12.4, "kinetic_energy_and_motion": "O 86%"}, {"frequency_cm-1": 544, "symmetry": "A1", "allowed_in": "Raman", "gruneisen_parameter": 1.27, "slope_cm-1_per_GPa": 11.7, "kinetic_energy_and_motion": "O 97%"}, {"frequency_cm-1": 595, "symmetry": "T2", "allowed_in": "Raman and infrared", "gruneisen_parameter": 0.85, "slope_cm-1_per_GPa": 8.6, "kinetic_energy_and_motion": "O 78%; bends SiO₄ groups"}, {"frequency_cm-1": 601, "symmetry": "E", "allowed_in": "Raman", "gruneisen_parameter": 1.08, "slope_cm-1_per_GPa": 11.0, "kinetic_energy_and_motion": "O 84%; bends SiO₄ groups"}, {"frequency_cm-1": 623, "symmetry": "A2", "allowed_in": "neither Raman nor infrared", "gruneisen_parameter": 0.86, "slope_cm-1_per_GPa": 9.1, "kinetic_energy_and_motion": "O 80%; bends SiO₄ groups"}, {"frequency_cm-1": 635, "symmetry": "T1", "allowed_in": "neither Raman nor infrared", "gruneisen_parameter": 0.55, "slope_cm-1_per_GPa": 5.9, "kinetic_energy_and_motion": "O 74%, Si 23%; bends SiO₄ groups"}, {"frequency_cm-1": 652, "symmetry": "T2", "allowed_in": "Raman and infrared", "gruneisen_parameter": 0.47, "slope_cm-1_per_GPa": 5.2, "kinetic_energy_and_motion": "O 68%, Si 20%; bends SiO₄ groups"}, {"frequency_cm-1": 662, "symmetry": "T2", "allowed_in": "Raman and infrared", "gruneisen_parameter": 0.5, "slope_cm-1_per_GPa": 5.6, "kinetic_energy_and_motion": "O 73%; bends SiO₄ groups"}, {"frequency_cm-1": 664, "symmetry": "T1", "allowed_in": "neither Raman nor infrared", "gruneisen_parameter": 0.5, "slope_cm-1_per_GPa": 5.6, "kinetic_energy_and_motion": "O 73%; bends SiO₄ groups"}, {"frequency_cm-1": 903, "symmetry": "A1", "allowed_in": "Raman", "gruneisen_parameter": 0.15, "slope_cm-1_per_GPa": 2.2, "kinetic_energy_and_motion": "O 100%; stretches Si–O symmetrically"}, {"frequency_cm-1": 906, "symmetry": "T1", "allowed_in": "neither Raman nor infrared", "gruneisen_parameter": 0.21, "slope_cm-1_per_GPa": 3.2, "kinetic_energy_and_motion": "O 93%; stretches Si–O"}, {"frequency_cm-1": 909, "symmetry": "T2", "allowed_in": "Raman and infrared", "gruneisen_parameter": 0.37, "slope_cm-1_per_GPa": 5.7, "kinetic_energy_and_motion": "O 65%, Si 35%; stretches Si–O antisymmetrically"}, {"frequency_cm-1": 909, "symmetry": "E", "allowed_in": "Raman", "gruneisen_parameter": 0.2, "slope_cm-1_per_GPa": 3.0, "kinetic_energy_and_motion": "O 96%; stretches Si–O symmetrically"}, {"frequency_cm-1": 910, "symmetry": "A2", "allowed_in": "neither Raman nor infrared", "gruneisen_parameter": 0.42, "slope_cm-1_per_GPa": 6.5, "kinetic_energy_and_motion": "O 59%, Si 41%; stretches Si–O antisymmetrically"}, {"frequency_cm-1": 925, "symmetry": "T2", "allowed_in": "Raman and infrared", "gruneisen_parameter": 0.37, "slope_cm-1_per_GPa": 5.8, "kinetic_energy_and_motion": "O 61%, Si 39%; stretches Si–O antisymmetrically"}, {"frequency_cm-1": 940, "symmetry": "T2", "allowed_in": "Raman and infrared", "gruneisen_parameter": 0.38, "slope_cm-1_per_GPa": 6.0, "kinetic_energy_and_motion": "O 61%, Si 39%; stretches Si–O antisymmetrically"}, {"frequency_cm-1": 945, "symmetry": "T1", "allowed_in": "neither Raman nor infrared", "gruneisen_parameter": 0.35, "slope_cm-1_per_GPa": 5.6, "kinetic_energy_and_motion": "O 65%, Si 34%; stretches Si–O antisymmetrically"}, {"frequency_cm-1": 997, "symmetry": "E", "allowed_in": "Raman", "gruneisen_parameter": 0.25, "slope_cm-1_per_GPa": 4.2, "kinetic_energy_and_motion": "O 63%, Si 35%; stretches Si–O antisymmetrically"}, {"frequency_cm-1": 1022, "symmetry": "T1", "allowed_in": "neither Raman nor infrared", "gruneisen_parameter": 0.23, "slope_cm-1_per_GPa": 4.0, "kinetic_energy_and_motion": "O 63%, Si 37%; stretches Si–O antisymmetrically"}], "bulk_modulus_GPa": 59}, "structure": {"cell": {"a": 8.551}, "sites": [["Li", "8e", 0.1785, 0.1785, 0.1785], ["Ga", "6c", 0.25, 0.5, 0], ["Si", "6d", 0.25, 0, 0.5], ["O", "24i", 0.0967, 0.3725, 0.6464], ["Br", "2a", 0, 0, 0]], "relaxed_in": "r²SCAN", "starting_structure": "a calculated one from the Materials Project"}, "ground_state": {"method": "r²SCAN", "program": "dft", "energy_above_hull_meV_per_atom": 0, "magnetic_order": "none"}, "notes_on_the_results": {"notes": ["A separate calculation of its harmonic spectrum, by frozen waves, found no imaginary mode at its own wavevectors."]}, "run_times": {"this_property": ["r²SCAN relaxation in a fixed cell, 3 runs (46 atoms, 54 k-points): from 27 s (2 steps) to 45 s (4 steps) on 16 vCPUs (AMD EPYC), summing to 1.7 min.", "r²SCAN DFPT Γ-point phonons with their ground state, 3 runs (46 atoms, 3×3×3 k-mesh): 58 s to 2.2 min each on 16 vCPUs, summing to 4.8 min.", "Together these used 1.7 vCPU-hours."]}}